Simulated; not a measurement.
{"formula": "Ca2Ti3O8", "space_group": "C2/m", "property": "point defect", "of": {"defect": "N on O's site", "site": ["O", "4i", 0.0994, 0, 0.4054]}, "method": {"name": "r²SCAN supercell at one k-point, searched from several starting structures in PBEsol, relaxed in VASP, given its energies by single points in our DFT code, corrected for its size, and set against HSE06's band edges", "program": "VASP 6.6.1 for the supercells' structures, with our DFT code for their energies, our DFT code for the band edges and the permittivity, and pydefect 0.10.1 for the correction", "known_error": "Twenty-four acceptors' levels were 0.26 eV from measured ones on average, and mostly too deep; formation energies were 0.5 eV off for Schottky and Frenkel pairs, nearly all in halides, and a like calculation of neutral oxygen vacancies was 0.8 eV off. All those tests but the oxygen vacancies' had VASP's energies for the supercells, and not our DFT code's. The cells weren't relaxed again in our DFT code, which would usually change the energies only slightly. A capture's relaxation and emission peak are more sensitive to that."}, "notes": ["No charge more positive than +3 was calculated, though it may reach one, so a level may be missing, and the formation energy too high. Only the nearest neighbours are listed, so longer bonds may be left out. In such a compound of Ti, HSE06's gap may be too wide as well as too narrow, and the levels' depths err with it. The edges' error also passes into the formation energies of charged states, and of those with a shallow or localised carrier.", "The remaining notes are on the crystal's structure and ground state.", "In a wide-gap oxide of Ti, V, Nb, Ta, Mo or W, the gap in r²SCAN is typically 0 to 15% below the measured edge of absorption, by our tests."], "structure": {"cell": {"a": 11.134, "b": 6.07, "c": 5.05, "beta": 110.51}, "sites": [["Ca", "4i", 0.2747, 0, 0.8382], ["Ti", "2a", 0, 0, 0], ["Ti", "4h", 0, 0.2662, 0.5], ["O", "4i", 0.0994, 0, 0.4054], ["O", "4i", 0.3965, 0, 0.548], ["O", "8j", 0.1037, 0.2201, 0.8933]], "relaxed_in": "r²SCAN", "starting_structure": "a calculated one from the Materials Project"}, "values": {"host_band_gap_eV": 4.42, "stable_charges": null, "transition_levels": [{"charges": "+3/-1", "above_valence_band_eV": null, "below_conduction_band_eV": null}], "formation_energy_with_fermi_level_at_valence_band_top_eV": {"+3": null, "+2": null, "+1": null, "0": 2.83, "-1": 4.35}, "formation_energy_with_fermi_level_in_mid_gap_eV": 2.14, "growth_for_these_energies": {"favours_the_defect": "most", "chemical_potentials_from_elements_at_0_K_eV": {"N": -1.03, "O": -3.59}, "in_equilibrium_with": ["the phases into which the crystal would decompose, in its place", "N₂ gas at 1000 K and 1 bar", "solid CaTi₂O₅ (structure by analogy)", "solid CaTiO₃ from the Materials Project", "solid TiN from the Materials Project"]}, "capture_of_a_carrier": {"charge_before": 0, "captures": "electron", "zero_phonon_line_eV": 2.89, "relaxation_energy_eV": 1.26, "mean_phonon_energy_meV": 66, "huang_rhys_factor": 19.0, "classical_barrier_to_nonradiative_capture_eV": 0.53, "emission_peak_if_radiative_eV": 1.64, "emission_width_at_300_K_eV": 0.73}}, "ground_state": {"method": "r²SCAN", "program": "our DFT code", "energy_above_hull_meV_per_atom": 9, "magnetic_order": "none"}, "notes_on_the_results": {"notes": ["Charges from +3 to −1 were calculated, in a supercell of 78 atoms whose images lie 10.1 Å apart. There, at one mean-value k-point, away from Γ, VASP relaxed 18 defect structures with PBEsol, and then, with r²SCAN, the best at each charge that the defect held. A relaxation stops, often at its first step in the second functional, once it is predicted to gain under 4 meV more in the first or 8 meV in the second, and that gain is counted. One that runs out of steps may have up to 50 meV left. The size correction (after Kumagai and Oba) uses a static permittivity of 11 to 65 by axis. Of three sites it is on the one that is lowest at a charge of −1, by 0.10 and 0.38 eV in PBEsol. Its other charges were started only there, and on another site its levels may differ.", "Aligned by the mean electrostatic potential, HSE06's valence-band top lies 0.67 eV below r²SCAN's, and its conduction-band bottom 0.53 eV above r²SCAN's, whose gap is 3.22 eV with the supercell's settings. Unless it is said below, a deep level stays put while those edges move, so its depth changes by that edge's shift.", "The formation energies and levels are from single points in our DFT code with r²SCAN, at the same k-point, on the structures that VASP relaxed: the perfect cell's and the defect's at charges of +3, +2, +1, 0 and −1. The elements' energies are our DFT code's too, as the chemical potentials are. The structures, the spins, the orbitals that decide which states count and the relaxation that follows a capture are VASP's. So are r²SCAN's own gap and band edges above, and the energy by which the perfect crystal traps a carrier, which therefore compares only roughly with the energies here.", "At a charge of −1, it has 3 Ti at 1.91 to 2.01 Å and 1 Ca at 2.40 Å, where O had 3 Ti at 1.96 to 2.11 Å and 1 Ca at 2.37 Å. At a charge of +3, it has 2 O at 1.41 to 1.49 Å and 2 Ti at 1.92 to 2.16 Å, where O had 3 Ti at 1.96 to 2.11 Å and 1 Ca at 2.37 Å (of which 1 Ca is now 3.62 Å away and 1 Ti is now 3.47 Å away), and lies 1.4 Å off the site.", "At a charge of +1 it or the atoms near it can rearrange, but the best such structure that was found didn't come out stable: it has 1 O at 1.57 Å and 2 Ti at 1.97 Å, where O had 3 Ti at 1.96 to 2.11 Å and 1 Ca at 2.37 Å (of which 1 Ca is now 2.81 Å away and 1 Ti is now 2.31 Å away), and lies 0.5 Å off the site.", "These energies put the crystal 9 meV per atom above its competing phases of other formulas, which is within the functional's error, so it is taken as level with them, which narrows the chemical potentials' range or fixes them.", "At a charge of 0 the defect can capture an electron from the conduction-band bottom, which frees 2.89 eV. The atoms then move, by 1.8 amu^½ Å in mass-weighted distance, and give 1.26 eV to phonons, so the emission peaks at 1.64 eV. Of that relaxation, 0.41 eV is the correction for the cell's size, mostly for the ions' polarisation beyond it. The motion and its forces are only those within the cell. By the forces that set off that motion, the phonons' mean energy is 66 meV, and so the Huang–Rhys factor is 19. That makes the band 0.68 eV wide at half its height in the cold, and 0.73 eV at 300 K. The two states' parabolas cross 0.53 eV up, which is the classical barrier to capture without light. Any error in HSE06's gap passes into these energies. This capture is at the level (0/−1), 1.52 eV above the valence-band top and 2.89 eV below the conduction-band bottom. That isn't among the levels above, since the state at a charge of 0 didn't come out stable. In that state, with one unpaired electron and 67% of the atoms' spin on one N, it has 3 Ti at 2.02 to 2.14 Å and 1 Ca at 2.43 Å, where O had 3 Ti at 1.96 to 2.11 Å and 1 Ca at 2.37 Å. Stiff modes rule the phonons' mean energy, so the Huang–Rhys factor is a lower bound. The electron is taken from its band's edge, though by this method it first traps itself in this crystal, by 0.53 eV, which would lower the zero-phonon line by as much. In our tests in GaN, this method's emission peaks were 0.15 to 0.9 eV too low.", "N₂ and O₂ are taken as no richer than at 1000 K and 1 bar, and all else is at 0 K. With the Fermi level near enough to the valence-band top, or less than 0.07 eV below the conduction-band bottom, its energy is below zero, so it would form until it had pushed the Fermi level back.", "With two or more holes, this defect may have a lower structure than the search found, since the atoms around it can then bond or move in more ways than were tried. So the values that this is likeliest to change aren't given, and the others are for the structures that were found."]}, "run_times": {"this_property": ["Our DFT code, r²SCAN single point, 7 runs: from 7 s (13 atoms, 60 k-points) to 54 s (78 atoms, 1 k-point) on 4 vCPUs (Intel Xeon), summing to 3.7 min.", "Our DFT code, HSE06 single point with band energies (13 atoms, 32 k-points, bands at 7 k-points): 51 s on 16 vCPUs (AMD EPYC).", "Our DFT code, r²SCAN single point with band energies (13 atoms, 135 k-points, bands at 4 k-points): 11 s on 4 vCPUs (AMD EPYC).", "Our DFT code, r²SCAN DFPT Γ-point phonons, permittivity and Born charges with their ground state (13 atoms, 60 k-points, further k-points of its own for the field's response): 38 s on 4 vCPUs (AMD EPYC 9R45).", "pydefect, finite-size charge corrections, 21 runs: 2 to 3 s each on 4 vCPUs (AMD EPYC), summing to 58 s.", "Its runs, timed or not, include those on the perfect crystal, and any on an element, but not those behind its hull of competing phases."]}}